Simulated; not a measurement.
{"formula": "K2Cd2PoO6", "space_group": "C2/m", "property": "refractive index and optical absorption", "method": {"name": "r²SCAN by independent particles, moved to HSE06's gap, without excitons, local fields, phonons or spin–orbit coupling", "program": "dft", "known_error": "In our tests on 54 crystals with direct gaps over 1.2 eV, it missed the refractive index measured below the gap by 3% on average, while Abbe numbers were about a quarter too high, and absorption near the edge was often only half the measured."}, "notes": ["If p, d or f levels of Po form a band edge, spin–orbit coupling mixes them, which can brighten a weak or forbidden transition, though not one that parity forbids, and can shrink the spread between polarisations.", "The onsets share the error of HSE06's gap. In our tests on 31 oxides and halides of Zn, Cd, Ga, In, Ge, Sn or Sb, HSE06's gap was nearly always narrower than the measured one, by 0.55 eV on average.", "The remaining notes are on the crystal's structure and ground state.", "Nearly all the compounds of Po from which the hull is built are copies of like elements' compounds, so a missing competing phase is likelier than usual.", "The gap of an oxide of Zn, Cd, In or tetravalent Sn in r²SCAN is often half the real one."], "values": {"refractive_index_at_long_wavelengths": 1.89, "electronic_permittivity": 3.57, "refractive_index_at_589_nm": 1.95, "refractive_index_at_589_nm_by_polarisation": {"perpendicular to the ab plane": 1.88, "along a": 1.98, "along b": 1.99}, "birefringence_at_long_wavelengths": 0.09, "birefringence_at_589_nm": 0.103, "abbe_number": null, "onset_of_direct_absorption_at_1_per_μm_eV": 3.09, "onset_above_band_gap_eV": 0.63, "onset_of_direct_absorption_at_10_per_μm_eV": 3.76, "direct_absorption_at_589_nm_per_μm": 0, "efficiency_of_an_ideal_solar_cell_0.5_μm_thick_by_direct_absorption_percent": 4.5}, "structure": {"cell": {"a": 5.874, "b": 9.897, "c": 6.581, "beta": 109.2}, "sites": [["K", "4g", 0, 0.1793, 0], ["Cd", "4h", 0, 0.3365, 0.5], ["Po", "2c", 0, 0, 0.5], ["O", "4i", 0.2266, 0, 0.317], ["O", "8j", 0.2124, 0.1516, 0.6844]], "relaxed_in": "r²SCAN", "starting_structure": "a guess, made by putting other elements into another crystal's structure, with its cell estimated from like compounds, by learned potentials and a fit to DFT's volumes"}, "ground_state": {"method": "r²SCAN", "program": "dft", "energy_above_hull_meV_per_atom": 0, "magnetic_order": "none"}, "notes_on_the_results": {"notes": ["Every transition is moved up by 1.01 eV, which makes the least direct gap 2.48 eV, as in HSE06. The band gap in HSE06 is 2.46 eV, and without phonons nothing is absorbed between the two.", "The transition across r²SCAN's least direct gap, at Γ, is forbidden or nearly so: its Kane energy 2|p|²/m is under 0.01 eV. The first transition at that point whose mean Kane energy is 1 eV or more lies 1.06 eV higher.", "Direct absorption that is under 1 per μm, but can still matter in a thick piece, begins at the least direct gap of 2.48 eV.", "Some polarisation reaches 1 per μm at 2.96 eV, and at 3.51 eV all of them do, a spread of 0.55 eV. The first polarisation lies along b and the last at 10° from c, 90° apart.", "Up to 9 eV, the mean ε₂, smoothed by 0.1 eV, has peaks of 2.8 at 4.3 eV, 0.93 at 5.2 eV and 6.8 at 7.3 eV.", "The mean index rises by 0.0603 from 656 to 486 nm, for an Abbe number of 15.8, which doesn't count, since the crystal absorbs at or near those wavelengths.", "Sunlight (AM1.5G) offers 6.7 mA/cm² above the band gap of 2.46 eV, of which a film 500 nm thick on a mirror, with no reflection at its front, absorbs 2.3. With only the radiative loss of a perfect absorber with that gap, a film's efficiency would be 4.5%."]}, "run_times": {"this_property": ["HSE06 single point with band energies (11 atoms, 100 k-points, bands at 6 k-points): 33 s on 16 vCPUs (Intel Xeon).", "r²SCAN single point with independent-particle optics, 2 runs (11 atoms, 100 k-points): 27 s (1 k-point for the optics, 16 empty bands) and 3.6 min (38 empty bands, k·p interpolation between the k-points) on 4 vCPUs.", "Together these used 25 vCPU-minutes."]}}